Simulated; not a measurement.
{"formula": "La3Nb8O24", "space_group": "C2/m", "property": "surface energy and work function", "of": {"face": "(2 0 -1)", "terminations": ["half a plane of O, with O at 0.77 Å beneath it as cut", "half a plane of O, with Nb2O2 at 0.83 Å beneath it as cut"]}, "method": {"name": "r²SCAN on a slab", "program": "dft", "known_error": "In our r²SCAN tests, work functions were 0.2 eV too low on average and up to 0.7 (37 faces of 16 crystals), and five elements' mean surface energies within 21% of measurement; compounds' are untested."}, "notes": ["The surface stress is rough: in our test on one face of a metal, it went from 0.8 to 1.9 N/m with the mesh and the thickness.", "The cut leaves half of one plane on each side, and a face that ends in a whole plane can have very different values.", "The cut breaks 8.6 La–O (2.57 to 2.92 Å) and 8.6 Nb–O (1.95 to 2.09 Å) bonds per nm², for the two new faces together.", "The slab's two sides differ, so its energy and stress are their means, and any pair of numbers is in the order of the terminations.", "The slab is bare and stoichiometric. A learned potential (PET-OMat) chose its cut and starting positions, from which r²SCAN relaxed it, with its middle held. A reconstruction may have been missed, and no other thickness was tried."], "caution": "Some of these results are doubtful; see the notes after them.", "structure": {"cell": {"a": 15.712, "b": 7.836, "c": 8.886, "beta": 116.19}, "sites": [["La", "2a", 0, 0, 0], ["La", "4i", 0.2478, 0, -0.0004], ["Nb", "8j", 0.0581, 0.2539, 0.7392], ["Nb", "8j", 0.1882, 0.2529, 0.2607], ["O", "4f", 0.25, 0.25, 0.5], ["O", "4h", 0, 0.2662, 0.5], ["O", "4i", 0.0658, 0, 0.7561], ["O", "4i", 0.1862, 0, 0.2387], ["O", "4i", 0.315, 0, 0.7775], ["O", "4i", 0.4245, 0, 0.2172], ["O", "8j", 0.0579, 0.2398, 0.232], ["O", "8j", 0.1279, 0.2232, -0.0002], ["O", "8j", 0.1943, 0.2498, 0.7769]], "relaxed_in": "r²SCAN", "starting_structure": "a calculated one from the Materials Project", "slab": {"atoms": 70, "thickness_A": 14.1, "surface_cell": {"a": 7.84, "b": 9.72, "gamma": 66.2}}}, "values": {"mean_surface_energy_J_per_m2": 1.05, "work_function_eV": [4.91, 3.86], "mean_tensile_surface_stress_averaged_over_directions_N_per_m": 0.4, "outer_atoms_move_out_from_slab_middle_A": [{"O": -0.02}, {"O": 0.45}]}, "ground_state": {"method": "r²SCAN", "program": "dft", "energy_above_hull_meV_per_atom": 12, "magnetic_order": "none"}, "notes_on_the_results": {"notes": ["Relaxing moves O atoms by up to 1.6 Å, so the values are of a face that has rearranged, and may no longer end as it was cut.", "Another cut of this face gives 1.11 J/m², as the mean of its two sides.", "Another cut of this face gives 1.25 J/m².", "The remaining notes are on the crystal's structure and ground state.", "The ground state's Fermi level lies about 0.5 eV above a gap of about 2.3 eV, with 1 electron between them for every 35 atoms. A functional without exact exchange, or a high symmetry, can spread out a carrier that the real crystal traps."]}, "run_times": {"this_property": ["The learned potential PET-OMat, first guess at the structure, which DFT may not use (35 atoms): 10 s on 4 vCPUs (AMD EPYC).", "The learned potential PET-OMat, screening and relaxations of candidate slabs, 5 runs: from 1.9 min (at most 112 atoms, 1 face) to 14 min (at most 112 atoms, 12 faces) on 16 vCPUs, summing to 27 min.", "r²SCAN relaxation in a fixed cell, 6 runs (70 atoms, cell with vacuum): from 2.8 min (20 k-points, 10 steps) to 7.6 min (25 k-points, 14 steps) on 16 vCPUs, summing to 26 min.", "r²SCAN relaxation in a fixed cell, 2 runs (70 atoms, 25 k-points, cell with vacuum): 6 s (6 steps) and 12 s (11 steps) on one H100 GPU.", "r²SCAN single point, 8 runs: from 61 s (35 atoms, 420 k-points) to 4.9 min (70 atoms, 49 k-points, cell with vacuum) on 16 vCPUs, summing to 23 min.", "r²SCAN single point, 4 runs: from 4 s (35 atoms, 441 k-points) to 8 s (70 atoms, 49 k-points, cell with vacuum) on one H100 GPU, summing to 24 s.", "Together these used 20 vCPU-hours and 43 s of an H100.", "These runs were for 8 cuts of its faces together."]}}